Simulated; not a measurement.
{"property": "core-level binding energies and their shifts (XPS)", "surface": "bare Ir(111)", "species": "SiMe3(OMe) (methoxytrimethylsilane), adsorbed whole. Its O is bonded to 1 Ir of the surface.", "structure_from": "r²SCAN+rVV10 in our DFT code relaxed it, after a search with a learned potential. It's the lowest structure found in which the adsorbate stays whole, and its reactions, which may lead lower, weren't searched for. In that functional it lies at -0.89 eV from the clean slab and the free adsorbate.", "series": ["Core levels after adsorption of trimethylsilyl compounds, Me3SiX, on bare Ir(111), changing the group X", "Core levels after adsorption of SiMe3(OMe) on the close-packed faces of bare metals, changing the metal"], "slab": "The slab was cut from the bulk crystal, with 4 atomic layers. The lowest 2 are held at the bulk's places. Here its cell has 64 Ir, Si, 4 C, 12 H and O in all, on 1.02 nm², which makes 0.98 of the added species per nm².", "definition": "A binding energy is the energy that takes one electron out of that atom's core shell, with the other electrons relaxed and the nuclei held, as in the main line of an X-ray photoelectron spectrum (XPS). It counts from the Fermi level. For a shift from a gas, the clean face's work function is added. A shift is this line less the other, so that a positive one is a higher binding energy. Its initial-state part is the change in the depth of the shell's Kohn–Sham level without a hole, and its final-state part is the rest, which is negative where the hole is better screened. Satellites, multiplets and vibrations are left out.", "method": "Plane-wave PAW DFT in VASP 6.6.1, in r²SCAN, RPBE and PBEsol, all on that one structure, with a cutoff of 450 eV, real-space projectors, Gaussian smearing of 0.15 eV, a shifted 3×3 mesh, and the Coulomb kernel cut off across the vacuum. The PAW files are Ir, Si_GW, C, H and O. Each energy is the difference of two self-consistent total energies, with and without the hole (ΔSCF). The hole is spherical and has no spin, and the rest of the core is frozen. The runs have no spin. The electron goes to the Fermi level. Our own classical correction, for a charge and its mirror image with the calculated dipole, takes out the repulsion of the hole's periodic images. Charges are Bader's, from critic2, and count the hole's own. They're only a rough guide to a shift, since a hole makes its atom's basin swell, and the border between two atoms of one element moves easily. So a species' gain of Bader electrons overstates what the hole draws from the slab, most of all where its atom is bonded to the surface. A bond here is a distance within about 0.4 Å of the sum of two covalent radii.", "scale": "The calculation gives only differences, so each functional is made to match one measured line of each element, which no shift depends on: Si 2p3/2 at 107.1 eV in SiH4 gas (our estimate from the 107.3 eV that Ozaki et al., 2016 give for Si 2p, which we take for the doublet's centre); O 1s at 539.9 eV in H2O gas (as given by Ozaki et al., 2016); C 1s at 290.84 eV in CH4 gas (as given by Wang and Chong, 2025); Ir 4f7/2 at 60.8 eV from the Fermi level in iridium (as given by the X-Ray Data Booklet).", "known_errors": "Our lab check was on faces of metals, clean and with atoms or small molecules. r²SCAN missed 19 measured shifts of the substrate's own top atoms by 0.07 eV on average, or 20% of their mean size (RPBE by 0.06 eV and PBEsol by 0.06 eV), and by 0.1 at most, and had the right sign in 15 of the 15 of 0.2 eV or more. It missed 34 binding energies by 0.20 eV on average, or 0.05% (RPBE by 0.26 eV and PBEsol by 0.27 eV), and by 0.7 at most. In a change of those from one species or surface to another it missed by 0.29 eV, or 23% of the changes' mean size. That met our own marks. It had no case like this one, with such a species on this sort of substrate, so these values' errors may be larger. On the molecules by which we chose the PAW files, r²SCAN's shifts differed on average from those of all-electron PySCF, whose whole core relaxes, by 0.18 eV for Si (7%; 6 molecules; 0.11 eV in the final-state part alone), 0.03 eV for O (2%; 8 molecules; 0.05 eV in the final-state part alone) and 0.05 eV for C (1%; 10 molecules; 0.03 eV in the final-state part alone). No all-electron calculation has tested the frozen core of Ir. In tests on Al, Cu or Ru, a line moved by 0.02 eV on average and 0.07 at most with the holes twice as far apart, at the same coverage (6 holes, in PBEsol); by 0.01 eV on average and 0.02 at most with a finer k-mesh (6 holes, in PBEsol); by 0.04 eV on average and 0.14 at most with a cutoff of 600 eV and exact projectors (6 holes, in r²SCAN). At the top of a tall species the holes' distance moved one by 0.11 eV. No thicker slab of a metal was tested. No shift of a surface species from a free molecule was checked against measurements, and such a one also has the error of the face's vacuum level. The lines are for this coverage, and include the field of the species in the other cells. In three PBEsol tests outside metals, a quarter of the coverage moved a line by 0.14 to 0.37 eV, or 14 to 27% of the species' change to the vacuum level. A line also depends on its structure: bonds 0.02 Å shorter moved one molecule's Hf 4f by 0.22 eV.", "substrate": {"about": "Its own lines are of a hole in a supercell of 64 atoms of the bulk crystal, at the slab's calculated lattice. The scales' crystals have lattices of their own, so even a pure metal's line can differ a little from the one that sets its scale.", "binding_energy_eV": {"Ir 4f7/2": {"r²SCAN": 60.81, "RPBE": 60.81, "PBEsol": 60.81}}, "clean_face's_work_function_eV": {"r²SCAN": 5.56, "RPBE": 5.35, "PBEsol": 5.64}, "work_function_with_the_species_in_r²SCAN_eV": 4.28}, "lines": [{"line": "Si 2p3/2", "atom": "Si1", "which_is": "Si in SiMe3(OMe), bonded to O and 3 C", "atoms_like_it_with_itself": 1, "bond_lengths_ang": {"O": [1.7], "C": [1.86, 1.86, 1.87]}, "height_over_the_clean_face's_outermost_heavy_atom_ang": 3.6, "binding_energy_eV": {"r²SCAN": 100.8, "RPBE": 100.79, "PBEsol": 100.68}, "shifts": [{"from": "free SiMe3(OMe)'s Si bonded to O and 3 C", "eV": {"r²SCAN": 0.04, "RPBE": -0.08, "PBEsol": 0.02}, "initial-state_part_in_r²SCAN_eV": 1.74, "final-state_part_in_r²SCAN_eV": -1.7}], "in_r²SCAN": {"bader_charge_without_and_with_the_hole_e": [2.89, 2.19], "species'_gain_of_bader_electrons_with_the_hole": 0.33, "correction_for_the_hole's_images_already_included_eV": -0.18}}, {"line": "O 1s", "atom": "O2", "which_is": "O in SiMe3(OMe), bonded to C and Si, and to Ir of the surface", "atoms_like_it_with_itself": 1, "bond_lengths_ang": {"C": [1.43], "Si": [1.7], "surface Ir": [2.38]}, "height_over_the_clean_face's_outermost_heavy_atom_ang": 2.4, "binding_energy_eV": {"r²SCAN": 531.9, "RPBE": 531.87, "PBEsol": 531.94}, "shifts": [{"from": "free SiMe3(OMe)'s O bonded to C and Si", "eV": {"r²SCAN": -0.12, "RPBE": -0.27, "PBEsol": -0.1}, "initial-state_part_in_r²SCAN_eV": 2.53, "final-state_part_in_r²SCAN_eV": -2.65}], "in_r²SCAN": {"bader_charge_without_and_with_the_hole_e": [-1.34, -0.81], "species'_gain_of_bader_electrons_with_the_hole": 0.34, "correction_for_the_hole's_images_already_included_eV": -0.07}}, {"line": "C 1s", "atom": "C3", "which_is": "C in SiMe3(OMe), bonded to 3 H and O", "atoms_like_it_with_itself": 1, "bond_lengths_ang": {"H": [1.09, 1.1, 1.1], "O": [1.43]}, "height_over_the_clean_face's_outermost_heavy_atom_ang": 2.9, "binding_energy_eV": {"r²SCAN": 285.62, "RPBE": 285.58, "PBEsol": 285.48}, "shifts": [{"from": "free SiMe3(OMe)'s C bonded to 3 H and O", "eV": {"r²SCAN": -0.96, "RPBE": -1.09, "PBEsol": -0.95}, "initial-state_part_in_r²SCAN_eV": 1.53, "final-state_part_in_r²SCAN_eV": -2.49}], "in_r²SCAN": {"bader_charge_without_and_with_the_hole_e": [0.42, -0.61], "species'_gain_of_bader_electrons_with_the_hole": 0.36, "correction_for_the_hole's_images_already_included_eV": -0.07}}, {"line": "C 1s", "atom": "C4", "which_is": "C in SiMe3(OMe), bonded to 3 H and Si", "atoms_like_it_with_itself": 3, "bond_lengths_ang": {"H": [1.09, 1.1, 1.1], "Si": [1.86]}, "height_over_the_clean_face's_outermost_heavy_atom_ang": 3.3, "binding_energy_eV": {"r²SCAN": 283.51, "RPBE": 283.59, "PBEsol": 283.49}, "shifts": [{"from": "free SiMe3(OMe)'s C bonded to 3 H and Si", "eV": {"r²SCAN": -0.74, "RPBE": -0.84, "PBEsol": -0.73}, "initial-state_part_in_r²SCAN_eV": 1.3, "final-state_part_in_r²SCAN_eV": -2.04}], "in_r²SCAN": {"bader_charge_without_and_with_the_hole_e": [-0.78, -1.44], "species'_gain_of_bader_electrons_with_the_hole": 0.29, "range_of_the_like_atoms'_initial-state_shifts_from_this_one_eV": [0.0, 0.25], "correction_for_the_hole's_images_already_included_eV": -0.14}}, {"line": "Ir 4f7/2", "atom": "Ir5", "which_is": "surface Ir bonded to 9 Ir, and to O of the species", "atoms_like_it_with_itself": 1, "bond_lengths_ang": {"Ir": "2.71 to 2.73", "species O": [2.38]}, "height_over_the_clean_face's_outermost_heavy_atom_ang": 0.1, "binding_energy_eV": {"r²SCAN": 60.52, "RPBE": 60.5, "PBEsol": 60.53}, "shifts": [{"from": "the substrate's own line", "eV": {"r²SCAN": -0.29, "RPBE": -0.31, "PBEsol": -0.28}, "initial-state_part_in_r²SCAN_eV": -0.27, "final-state_part_in_r²SCAN_eV": -0.02}], "in_r²SCAN": {"bader_charge_without_and_with_the_hole_e": [0.09, -0.07], "correction_for_the_hole's_images_already_included_eV": 0.0}}], "agreement_of_the_functionals": {"shifts_whose_sign_they_agree_on": 3, "shifts_whose_sign_they_disagree_on": 0, "other_shifts_within_0.1_eV_of_zero_in_one_or_more": 2, "their_mean_span": "0.12 eV, or 27% of the shifts' mean size"}, "clean_face's_top_atoms'_binding_energies_in_r²SCAN_eV": ["Ir bonded to 9 Ir, 0.0 Å deep: 60.34", "Ir bonded to 12 Ir, 2.2 Å deep: 60.96"], "structure": {"about": "In Å, with z along the outward normal. The atoms with lines are numbered, and the rest of the species and the slab's nearest atoms follow.", "cell_ang": [[10.844, 0.0, 0.0], [-5.422, 9.391, 0.0], [0.0, 0.0, 23.0]], "atoms": ["Si1 0.00 0.00 0.00", "O2 -0.01 -1.30 -1.11", "C3 -0.02 -2.65 -0.66", "C4 -1.53 1.02 -0.22", "Ir5 0.00 -1.15 -3.49", "C 1.55 0.99 -0.22", "H 1.67 1.68 0.62", "H 1.53 1.61 -1.13", "H 2.44 0.36 -0.28", "H -2.43 0.40 -0.27", "H -1.64 1.72 0.61", "H -1.51 1.63 -1.14", "C -0.01 -0.69 1.74", "H 0.00 0.17 2.42", "H 0.87 -1.29 1.97", "H -0.90 -1.27 1.97", "H -0.04 -2.71 0.43", "H 0.88 -3.17 -1.04", "H -0.90 -3.16 -1.06", "Ir 1.36 1.21 -3.57", "Ir -1.36 1.21 -3.56", "Ir -1.37 -3.51 -3.57", "Ir 1.37 -3.51 -3.57", "Ir 1.35 -0.37 -5.71", "Ir -1.34 -0.37 -5.71", "Ir 0.00 -2.71 -5.72", "Ir 2.73 -1.15 -3.56", "Ir -2.73 -1.16 -3.56", "Ir 2.71 -5.84 -3.57", "Ir -2.71 -5.84 -3.57", "Ir 0.00 3.55 -3.56", "Ir 4.07 1.20 -3.57", "Ir 6.78 1.20 -3.57"]}, "run_times": ["the ground state of a slab in VASP, in PBEsol and then RPBE and then r²SCAN (82 atoms): 1,947 s on 16 vCPUs (Intel Xeon).", "a core hole of a slab in VASP, in PBEsol and then RPBE and then r²SCAN, 5 runs (82 atoms): 1,615 to 2,984 s each on 16 vCPUs (AMD EPYC, Intel Xeon)."]}